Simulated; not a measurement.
{"formula": "NaVO3", "space_group": "Pnma", "property": "refractive index and optical absorption", "method": {"name": "r²SCAN by independent particles, moved to HSE06's gap, without excitons, local fields, phonons or spin–orbit coupling", "program": "dft", "known_error": "In our tests on 54 crystals with direct gaps over 1.2 eV, it missed the refractive index measured below the gap by 3% on average, while Abbe numbers were about a quarter too high, and absorption near the edge was often only half the measured."}, "notes": ["The onsets share the error of HSE06's gap. In our tests on 35 oxides of early transition metals to which it gave over 4 eV, HSE06's gap was always wider than the measured one, mostly an edge of absorption, by 1.0 eV on average.", "Coordinates of k are in the reciprocal axes of the conventional cell.", "The remaining notes are on the crystal's structure and ground state.", "A real form can lie above another if it is made at high pressure or temperature. DFT can also misrank two forms, as r²SCAN puts rutile above anatase, and hcp Co above bcc.", "In a chromate or an alkali metal's vanadate, the gap in r²SCAN can be too wide, as four were by 15 to 23% in our tests."], "structure": {"cell": {"a": 14.3, "b": 3.591, "c": 5.336}, "sites": [["Na", "4c", 0.1722, 0.25, 0.1171], ["V", "4c", 0.4142, 0.25, 0.0749], ["O", "4c", 0.0524, 0.25, 0.4997], ["O", "4c", 0.3152, 0.25, 0.9128], ["O", "4c", 0.3893, 0.25, 0.373]], "relaxed_in": "r²SCAN", "starting_structure": "a measured one from the Crystallography Open Database"}, "values": {"refractive_index_at_long_wavelengths": 1.9, "electronic_permittivity": 3.62, "refractive_index_at_589_nm": 1.96, "refractive_index_at_589_nm_by_polarisation": {"along a": 1.96, "along b": 1.89, "along c": 2.02}, "birefringence_at_long_wavelengths": 0.131, "birefringence_at_589_nm": 0.131, "abbe_number": 24, "onset_of_direct_absorption_at_1_per_μm_eV": 4.72, "onset_above_band_gap_eV": 0.06, "onset_of_direct_absorption_at_10_per_μm_eV": 4.85, "direct_absorption_at_589_nm_per_μm": 0, "efficiency_of_an_ideal_solar_cell_0.5_μm_thick_by_direct_absorption_percent": 0.0}, "measured": ["Measured: refractive index 1.78 (β, metamunirite, at 589 nm, least principal value)."], "ground_state": {"method": "r²SCAN", "program": "dft", "energy_above_hull_meV_per_atom": 10, "magnetic_order": "none"}, "notes_on_the_results": {"notes": ["Every transition is moved up by 1.27 eV, which makes the least direct gap 4.71 eV, as in HSE06. The band gap in HSE06 is 4.65 eV, and without phonons nothing is absorbed between the two.", "The transition across r²SCAN's least direct gap, at a point near k = (0, 0.41, 0), is weak: its Kane energy 2|p|²/m is 0.09 eV, as a mean over polarisations (0.28 along a, 0.00 along b and 0.00 along c). The first transition at that point whose mean Kane energy is 1 eV or more lies 1.61 eV higher.", "The polarisations' onsets lie close together: their spread, from where one reaches 1 per μm to where all do, is 0.07 eV.", "Up to 12 eV, the mean ε₂, smoothed, has peaks of 4.2 at 5.7 eV, 7.5 at 6.5 eV, 5.9 at 7.3 eV and 6.2 at 8.7 eV.", "The remaining notes are on the crystal's structure and ground state.", "The crystal lies 10 meV per atom above another structure of this formula, one from the Materials Project in space group C2/c."]}, "run_times": {"this_property": ["HSE06 single point with band energies (20 atoms, 24 k-points, bands at 7 k-points): 25 s on 16 vCPUs (AMD EPYC).", "r²SCAN single point with independent-particle optics, 2 runs (20 atoms, 60 k-points): 18 s (1 k-point for the optics, 52 empty bands) and 5.4 min (80 empty bands) on 4 vCPUs (AMD EPYC).", "Together these used 29 vCPU-minutes."]}}